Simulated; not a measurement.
{"formula": "RbTl2BSe3", "space_group": "P2_1/m", "property": "Bader charges", "method": {"name": "r²SCAN+rVV10, with Bader's analysis of the density", "program": "our DFT code", "known_error": "In our tests on over 100 crystals, our DFT code's and VASP's mean charges of an element differed by 0.01 e in the median, and by about 0.3 e at most, in perchlorates, where our DFT code's match a calculation with all the electrons."}, "notes": ["A Bader charge is not an oxidation state: in a salt it's usually smaller, and in an alloy it also counts how the atoms share the space.", "Our own script averages the atoms' charges, and gives any maximum of the density on a bond between two like atoms of a non-metal or metalloid to those atoms.", "The values leave out spin–orbit coupling.", "The remaining notes are on the crystal's structure and ground state.", "The gap in r²SCAN+rVV10 is typically 20 to 30% too narrow, by our tests.", "With spin–orbit coupling a gap in r²SCAN+rVV10 is usually too narrow, so it needn't be nearer the real one than the gap without."], "values": {"mean_charges_e": {"Rb": 0.81, "Tl": 0.5, "B": 0.94, "Se": -0.92}, "mean_basin_volumes_Å3": {"Rb": 26.9, "Tl": 31.8, "B": 7.6, "Se": 33.6}}, "structure": {"cell": {"a": 5.662, "b": 10.118, "c": 6.98, "beta": 95.5}, "sites": [["Rb", "2e", 0.2175, 0.25, 0.0457], ["Tl", "4f", 0.2563, 0.5464, 0.6526], ["B", "2e", 0.6051, 0.25, 0.7292], ["Se", "2e", 0.3252, 0.25, 0.5388], ["Se", "4f", 0.2671, 0.5817, 0.1732]], "relaxed_in": "r²SCAN+rVV10", "starting_structure": "a calculated one, made by putting other elements into a structure from the Materials Project or the Crystallography Open Database and relaxing it with the learned potential PET-OMat"}, "ground_state": {"method": "r²SCAN+rVV10", "program": "our DFT code", "energy_above_hull_meV_per_atom": 5, "magnetic_order": "none"}, "run_times": {"this_property": ["Our DFT code, r²SCAN+rVV10 single point with Bader charges (14 atoms, 108 k-points): 23 s on 16 vCPUs (Intel Xeon)."]}}